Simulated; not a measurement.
{"property": "how strain changes a hop's barrier", "host": "wurtzite GaN", "formula": "GaN", "defect": "an interstitial Pd", "symbol": "Pd_i", "method": "Plane-wave PAW DFT, in a supercell of 156 sites with one k-point away from Γ, Gaussian smearing of 0.01 eV and no symmetry, at 0 K and without vibrations, dispersion or spin–orbit coupling. The starts are the lowest form and the highest saddle of the lowest path for long-range travel that a search with elastic bands had found in r²SCAN, without strain and with an older build. r²SCAN relaxed the atoms to 0.005 eV/Å without strain, and to 0.01 at each strain of the series. The saddle, to twice those forces, came from a minimum-mode search that tested its curvature and order once but not its ends, and was mostly followed by relaxations across that mode and our own Newton steps along it. HSE06 and PBEsol each moved the atoms again, without strain. Each method has its own lattice and elastic constants, and its cutoff's middle is 570 eV in r²SCAN, 510 eV in HSE06 and 510 eV in PBEsol. Each relaxed cell was searched for lower electronic states, with an open shell's net spin held. A strained one starts from the unstrained structure and magnetic order, so another form may come lower under strain. Dipoles come from the stress less the perfect supercell's, averaged over the defect's own symmetry. Charged formation energies have Kumagai and Oba's correction, with r²SCAN's static permittivity and its slope in the strain. Their dipoles take the band edge's own slope, in place of the program's estimated offset. A barrier is a plain difference of energies.", "known_error": "This kind missed its check against measurements. The main methods missed five measured migration volumes, all small, by 93% of their mean size on average. Only one was in a host with a gap, germanium, where r²SCAN has the right sign but over twice the size. No saddle's anisotropy was checked. A migration volume can depend on the supercell's size, mostly in oxides and Ge. In r²SCAN a larger supercell changed 13 of 77 migration volumes by over 10% and 0.5 Å³, with a median of 19% among those. Ten of them were among the 32 in oxides, and two among the five in Ge.", "definitions": "Strain and stress are positive in tension. The conventional cell's a lies along x and its b in the plane of x and y, and tensors are listed as xx, yy, zz, yz, xz and xy. The elastic dipole is minus the formation energy's slope in the strain, with the atoms' chemical potentials fixed. The relaxation volume is that energy's slope in the pressure, where 1 Å³ is 6.24 meV/GPa. It's the crystal's change of volume at a fixed number of sites. An atom's listed neighbours are only its nearest, and may leave out bonds that are over about a tenth longer. A charged defect's values depend on where its electrons go, and have the Fermi level tied to the valence band's top unless they name the conduction band. Where a strain splits either edge, dipoles and slopes take its mean. The barrier is the saddle's energy over the lowest form's, which needn't lie beside it, and leaves out the defect's formation. The migration dipole is the saddle's less the mean over the lowest form's orientations, and a positive migration volume means that pressure raises the barrier. Under biaxial strain the crystal is a film on the named plane with a free face, and under uniaxial stress a bar along the named direction with free sides, both by linear elasticity. Slopes are for the printed orientation under each equivalent plane or direction. The series takes at each sign the one that lowers the energy most, as if the defect could turn, and does so for the form and the saddle separately, so it gives the easiest copy of this hop, which needn't be enough for long-range travel. The barrier's slopes hold only while a strain splits the lowest form's orientations by less than kT.", "notes": ["By the search, a change of spin on the way could lower the barrier.", "Another form lay within 0.15 eV of the lowest, and could fall below it under strain.", "This charge needn't be the stable one at a given Fermi level.", "Without strain, one such path runs only within one plane, or any equivalent one, and the search found none as low that spreads further.", "All the methods share a supercell and k-point that needn't have the host's symmetry. Where an unpaired electron has nearly equal orbitals to choose from, that can pick one or turn the dipole."], "host_crystal": {"space_group": "P6_3mc", "a_b_c_Å": {"r²SCAN": [3.184, 3.184, 5.184], "HSE06": [3.185, 3.185, 5.178], "PBEsol": [3.183, 3.183, 5.185]}, "volume_per_atom_Å3": {"r²SCAN": 11.38, "HSE06": 11.37, "PBEsol": 11.37}, "bulk_modulus_GPa": {"r²SCAN": 196, "HSE06": 199, "PBEsol": 189}, "elastic_constants_in_r²SCAN_GPa": {"C11": 362, "C12": 133, "C13": 94, "C33": 400, "C44": 98, "C66": 115}, "band_gap_eV": {"r²SCAN": 2.37, "HSE06": 3.22, "PBEsol": 1.89}, "gap_under_pressure_meV_per_GPa": {"r²SCAN": 35.7, "HSE06": 38.6, "PBEsol": 34.9}}, "lowest_form": {"charge": 2, "net_spin_μB": 2, "structure_in_r²SCAN": {"point_group_within_0.04_Å": "m", "in_words": "One Pd lies between the sites, with 1 N at 2.09 Å, 4 N at 2.30 to 2.36 Å, 3 Ga at 2.33 to 2.42 Å and 2 Ga at 2.61 to 2.62 Å. One Ga lies between the sites, with 1 N at 1.84 Å, 2 N at 1.99 Å, 1 Pd at 2.33 Å and 1 Ga at 2.62 Å. A site of Ga, which in the perfect crystal has 4 neighbours at a mean 1.95 Å, is empty, with 3 N at 2.03 to 2.13 Å and 1 N at 2.35 Å from its middle. The host's other largest moves are N by 0.39 Å. The largest moments, in μB, are 0.86 on Pd, 0.28 on N, 0.14 on N and 0.14 on N.", "nearest_atoms_Å": ["Ga 0.51 -0.29 -0.86", "Pd -0.87 0.50 0.84", "N 2.10 -1.21 -0.73", "N 0.37 1.69 -0.69", "N -1.28 -1.16 -0.70", "N 0.37 -0.21 2.37", "N -1.22 2.54 1.97", "N -2.82 -0.22 1.96", "Ga -1.29 2.71 -0.06", "Ga -3.00 -0.24 -0.06", "Ga -1.25 -1.23 2.76", "Ga 2.11 -1.22 -2.71", "Ga 0.44 1.69 2.77"]}, "Bader_charges_and_volumes_in_r²SCAN": "Pd +0.43 e and 13.3 Å³; Ga +1.59 e and 9.2 Å³; the perfect host's Ga +1.67 e and 9.2 Å³; the perfect host's N -1.67 e and 13.6 Å³", "elastic_dipole_eV": {"r²SCAN": [25.6, 24.7, 20.5, 0.0, 0.0, -0.7], "HSE06": [24.6, 23.8, 19.6, 0.0, 0.0, -0.7], "PBEsol": [24.8, 23.9, 19.2, 0.1, -0.1, -0.8]}, "relaxation_volume_Å3": {"r²SCAN": 19.3, "HSE06": 18.2, "PBEsol": 19.2}, "relaxation_volume_with_the_Fermi_level_at_the_conduction_band_Å3": {"r²SCAN": 30.7, "HSE06": 30.6, "PBEsol": 30.4}}, "saddle": {"charge": 2, "net_spin_μB": 2, "structure_in_r²SCAN": {"point_group_within_0.04_Å": "m", "in_words": "One Pd lies between the sites, with 1 N at 1.87 Å, 1 N at 2.10 Å and 2 Ga at 2.29 to 2.33 Å. One Ga lies between the sites, with 2 N at 1.89 Å, 2 N at 2.09 to 2.12 Å, 1 Pd at 2.29 Å and 2 Ga at 2.59 to 2.60 Å. One N has 1 Pd at 1.87 Å and 2 Ga at 1.88 Å, and lies 0.60 Å from a site of N, which in the perfect crystal has 4 neighbours at a mean 1.95 Å. A site of Ga, which in the perfect crystal has 4 neighbours at a mean 1.95 Å, is empty, with 3 N at 2.09 to 2.10 Å and 1 N at 2.48 Å from its middle. The host's other largest moves are Ga by 0.52 Å. The largest moments, in μB, are 0.65 on N and 0.62 on Pd.", "nearest_atoms_Å": ["Ga 0.00 0.26 -1.65", "N 0.00 0.42 1.85", "Pd 0.00 -0.77 0.41", "Ga 1.73 1.12 2.11", "Ga -1.73 1.12 2.10", "N 1.68 1.08 -1.38", "N -1.68 1.08 -1.38", "N 0.00 0.13 -3.73", "N 0.00 -1.84 -1.40", "Ga 0.00 -2.19 2.26", "Ga 1.75 1.11 -3.36", "Ga -1.76 1.11 -3.36"]}, "Bader_charges_and_volumes_in_r²SCAN": "Pd +0.27 e and 15.8 Å³; Ga +1.58 e and 8.7 Å³; N -1.17 e and 12.2 Å³", "elastic_dipole_eV": {"r²SCAN": [25.9, 29.8, 27.2, -0.9, 0.0, 0.0], "HSE06": [25.1, 29.1, 27.4, -0.6, 0.0, 0.0], "PBEsol": [24.8, 27.9, 26.2, -1.3, 0.0, 0.0]}, "relaxation_volume_Å3": {"r²SCAN": 22.6, "HSE06": 21.9, "PBEsol": 22.3}, "relaxation_volume_with_the_Fermi_level_at_the_conduction_band_Å3": {"r²SCAN": 34.0, "HSE06": 34.3, "PBEsol": 33.5}}, "hop": {"largest_moves_between_its_ends": "Pd by (2.5, 0.0, 0.0) Å", "barrier_eV": {"r²SCAN": 0.63, "HSE06": 0.65, "PBEsol": 0.59}, "migration_dipole_eV": {"r²SCAN": [0.8, 4.7, 6.7, -0.9, 0.0, 0.0], "HSE06": [1.0, 4.9, 7.8, -0.6, 0.0, 0.0], "PBEsol": [0.4, 3.6, 7.0, -1.3, 0.0, 0.0]}, "migration_volume_Å3": {"r²SCAN": 3.3, "HSE06": 3.7, "PBEsol": 3.1}, "slopes_of_the_barrier": {"meV_per_%_of_biaxial_strain": {"(0 0 1)": {"r²SCAN": -24, "HSE06": -21, "PBEsol": -6}}, "meV_per_%_of_strain_under_uniaxial_stress": {"[1 0 0]": {"r²SCAN": 18, "HSE06": 19, "PBEsol": 19}, "[1 1 0], [0 1 0]": {"r²SCAN": -21, "HSE06": -20, "PBEsol": -13}}}, "classical_rates_with_an_assumed_prefactor_of_1e13_per_s": {"at_400_°C": {"log10_of_hops_per_s": {"r²SCAN": 8.3, "HSE06": 8.2, "PBEsol": 8.5}, "factor_at_1_GPa_of_pressure": {"r²SCAN": 0.7, "HSE06": 0.67, "PBEsol": 0.71}, "range_of_the_methods_in_decades": 0.4}, "at_1000_°C": {"log10_of_hops_per_s": {"r²SCAN": 10.5, "HSE06": 10.4, "PBEsol": 10.6}, "factor_at_1_GPa_of_pressure": {"r²SCAN": 0.83, "HSE06": 0.81, "PBEsol": 0.84}, "range_of_the_methods_in_decades": 0.2}}}, "agreement_of_the_methods": "Each of the defect's volumes and slopes has 3 methods. Of the 8 that aren't close to zero, they agree on every sign, and their range is a median 5% of the largest size.", "series_in_r²SCAN": {"hydrostatic_pressure": {"volume_change_%": [-1.5, 0.0, 1.5], "pressure_GPa": [3.05, 0.0, -2.84], "lowest_form": {"mean_distance_from_Pd_to_its_3_nearest_N_Å": [2.223, 2.232, 2.241]}, "saddle": {"mean_distance_from_Pd_to_its_1_nearest_N_Å": [1.867, 1.871, 1.875]}, "barrier_eV": [0.694, 0.633, 0.572]}, "biaxial_strain_on_(0 0 1)": {"strain_%": [-2.0, -1.0, 0.0, 1.0, 2.0], "stress_GPa": [-9.67, -4.67, 0.0, 4.32, 8.31], "volume_change_per_unit_strain": 1.53, "lowest_form": {"mean_distance_from_Pd_to_its_3_nearest_N_Å": [2.226, 2.228, 2.232, 2.236, 2.24]}, "saddle": {"mean_distance_from_Pd_to_its_1_nearest_N_Å": [1.874, 1.871, 1.871, 1.872, 1.876]}, "barrier_eV": [0.627, 0.644, 0.633, 0.598, 0.545]}, "uniaxial_stress_along_[1 0 0]_unless_another_is_named": {"strain_%": [-1.0, 0.0, 1.0], "stress_GPa": [-3.1, 0.0, 2.98], "volume_change_per_unit_strain": 0.52, "lowest_form": {"direction": ["[1 1 0]", null, "[1 0 0]"], "mean_distance_from_Pd_to_its_3_nearest_N_Å": [2.225, 2.232, 2.23]}, "saddle": {"direction": ["[1 0 0]", null, "[1 1 0]"], "mean_distance_from_Pd_to_its_1_nearest_N_Å": [1.87, 1.871, 1.871]}, "barrier_eV": [0.626, 0.633, 0.613]}}, "run_times": ["r²SCAN relaxation and search for lower states of the perfect supercell, in the DFT code (156 atoms): 181 s on 8 vCPUs (AMD EPYC).", "r²SCAN relaxation and search for lower states, in the DFT code (157 atoms): 312 s on 8 vCPUs (Intel Xeon).", "r²SCAN relaxations and searches for lower states under strain of the perfect supercell, in the DFT code, 4 runs (156 atoms): 207 to 513 s each on 8 vCPUs (AMD EPYC).", "r²SCAN relaxations and searches for lower states under strain, in the DFT code (157 atoms): 2,632 s on 8 vCPUs (Intel Xeon).", "r²SCAN saddle search and search for lower states, in the DFT code (157 atoms): 2,995 s on 8 vCPUs (Intel Xeon).", "r²SCAN saddle searches and searches for lower states under strain, in the DFT code (157 atoms): 8,327 s on 8 vCPUs (Intel Xeon).", "HSE06 relaxation and search for lower states of the perfect supercell, in the DFT code (156 atoms): 30 s on one H200.", "HSE06 relaxation and search for lower states, in the DFT code (157 atoms): 1,554 s on 16 vCPUs (AMD EPYC 9755).", "HSE06 saddle search and search for lower states, in the DFT code (157 atoms): 2,257 s on 16 vCPUs (AMD EPYC 9755).", "PBEsol relaxation and search for lower states of the perfect supercell, in the DFT code (156 atoms): 77 s on 8 vCPUs (AMD EPYC).", "PBEsol relaxation and search for lower states, in the DFT code (157 atoms): 338 s on 8 vCPUs (Intel Xeon).", "PBEsol saddle search and search for lower states, in the DFT code (157 atoms): 1,034 s on 8 vCPUs (Intel Xeon)."]}